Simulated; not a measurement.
{"series": "H that leaves one passivated site, to end in a nearby bond (at H121, a dangling bond on Ga, backed by two As and one O) in a stack of Al₂O₃ on Ga-terminated GaAs(001), by the charge", "what_changes": "the charge", "about": "These values are gathered from the members' own records, and the series may have further members that aren't given here. A pair of members is compared in the methods that have both. The methods disagree on it if two put it in opposite orders, each by more than any stated margin, and it's otherwise too close to tell if one is within that margin. Signs are counted likewise. A percentage is null where the mean size is within the margin. Agreement between methods doesn't show that they're right.", "quantities": [{"quantity": "the reverse barrier, in eV", "methods_and_checks": [{"for": ["no added charge"], "about": "Plane-wave PAW DFT, with waves that fade out about a cutoff of 510 eV and end at 561, the one k-point (¼, ¼, ¼) and 0.01 eV of Gaussian smearing. A learned potential proposed each route, and r²SCAN and HSE06 each relaxed its ends and its elastic band, unless a member's note says otherwise. The other hybrids are single points on HSE06's path, and the other functionals on r²SCAN's. Each member has its own lowest route, so the partner atoms can differ, as well as what the series changes. A route has a start and an end. Each is this route's own local minimum, with the reactants or the products side by side, and their lowest form can lie well under it. Against 10 measured activation energies of H₂'s reaction with dangling bonds and of the H's loss, with zero-point terms, HSE06 was 0.35 eV off on average (16% of their size). That missed our marks, but beat predicting no change between like cases. The others' mean misses were: HISS 0.36 eV (17%), r²SCAN 0.39 eV (18%). At the Si and Ge of a channel, its barriers counted from H₂ in the gas were on average 0.33 eV too low (21%), and its energies to free an H atom 0.48 eV too high (18%). Some of the measured barriers count from H₂ dissolved in the oxide, which could move that first error by 0.1 eV (6%) either way. Those are all in Si, SiGe, SiC or SiO₂, and no other material's, passivant's or step's energy was checked."}, {"for": ["+1"], "about": "Plane-wave PAW DFT, with waves that fade out about a cutoff of 510 eV and end at 561, the one k-point (¼, ¼, ¼) and 0.01 eV of Gaussian smearing. A learned potential proposed each route, and r²SCAN and HSE06 each relaxed its ends and its elastic band, unless a member's note says otherwise. The other hybrids are single points on HSE06's path, and the other functionals on r²SCAN's. Each member has its own lowest route, so the partner atoms can differ, as well as what the series changes. A route has a start and an end. Each is this route's own local minimum, with the reactants or the products side by side, and their lowest form can lie well under it. Against 10 measured activation energies of H₂'s reaction with dangling bonds and of the H's loss, with zero-point terms, HSE06 was 0.35 eV off on average (16% of their size). That missed our marks, but beat predicting no change between like cases. The others' mean misses were: HISS 0.36 eV (17%), r²SCAN 0.39 eV (18%). At the Si and Ge of a channel, its barriers counted from H₂ in the gas were on average 0.33 eV too low (21%), and its energies to free an H atom 0.48 eV too high (18%). Some of the measured barriers count from H₂ dissolved in the oxide, which could move that first error by 0.1 eV (6%) either way. Those are all in Si, SiGe, SiC or SiO₂, and no other material's, passivant's or step's energy was checked. For Al₂O₃ on Ga-terminated GaAs(001), the HSE06 barrier for holes from GaAs into amorphous Al₂O₃, as a mean over its interfaces, is 0.04 eV (1%) under the median of 3 laboratories' measurements, which span 0.7 eV. For Al₂O₃ on Ga-terminated GaAs(001), the HSE06 barrier for electrons from the valence edge of GaAs into amorphous Al₂O₃, as a mean over its interfaces, is 0.83 eV (24%) under the median of 2 laboratories' measurements. "}], "members": [{"member": "no added charge", "note": "It breaks Ga1–H258 and As9–Ga17. It forms As9–H258 and Ga17–H258.", "HSE06": 0.22, "HISS": 0.27, "r²SCAN": 0.24, "RPBE": 0.19}, {"member": "+1", "note": "It breaks Ga1–As9. It forms As9–H258.", "HSE06": 0.13, "HISS": 0.16, "r²SCAN": 0.12}], "agreement": {"margin": 0.05, "all methods": {"on_each_member's_sign": {"agree": 2, "disagree": 0}, "on_each_pair's_order": {"agree": 1, "disagree": 0}}, "HISS against HSE06": {"on_each_member's_sign": {"agree": 2, "disagree": 0}, "on_each_pair's_order": {"agree": 1, "disagree": 0}, "mean_difference": 0.04, "mean_absolute_difference_as_percent_of_the_mean_size": 22.9, "mean_absolute_difference_in_changes_between_members_as_percent_of_their_mean_size": 22.2}, "r²SCAN against HSE06": {"on_each_member's_sign": {"agree": 2, "disagree": 0}, "on_each_pair's_order": {"agree": 1, "disagree": 0}, "mean_difference": 0.005, "mean_absolute_difference_as_percent_of_the_mean_size": 8.6, "mean_absolute_difference_in_changes_between_members_as_percent_of_their_mean_size": 33.3}}}, {"quantity": "the top's height over the separated reactants, with the site neutral, any molecule in the gas and any carrier at the band edge of GaAs, in eV", "methods_and_checks": [{"for": ["no added charge"], "about": "Plane-wave PAW DFT, with waves that fade out about a cutoff of 510 eV and end at 561, the one k-point (¼, ¼, ¼) and 0.01 eV of Gaussian smearing. A learned potential proposed each route, and r²SCAN and HSE06 each relaxed its ends and its elastic band, unless a member's note says otherwise. The other hybrids are single points on HSE06's path, and the other functionals on r²SCAN's. Each member has its own lowest route, so the partner atoms can differ, as well as what the series changes. A route has a start and an end. Each is this route's own local minimum, with the reactants or the products side by side, and their lowest form can lie well under it. Against 10 measured activation energies of H₂'s reaction with dangling bonds and of the H's loss, with zero-point terms, HSE06 was 0.35 eV off on average (16% of their size). That missed our marks, but beat predicting no change between like cases. The others' mean misses were: HISS 0.36 eV (17%), r²SCAN 0.39 eV (18%). At the Si and Ge of a channel, its barriers counted from H₂ in the gas were on average 0.33 eV too low (21%), and its energies to free an H atom 0.48 eV too high (18%). Some of the measured barriers count from H₂ dissolved in the oxide, which could move that first error by 0.1 eV (6%) either way. Those are all in Si, SiGe, SiC or SiO₂, and no other material's, passivant's or step's energy was checked."}, {"for": ["+1"], "about": "Plane-wave PAW DFT, with waves that fade out about a cutoff of 510 eV and end at 561, the one k-point (¼, ¼, ¼) and 0.01 eV of Gaussian smearing. A learned potential proposed each route, and r²SCAN and HSE06 each relaxed its ends and its elastic band, unless a member's note says otherwise. The other hybrids are single points on HSE06's path, and the other functionals on r²SCAN's. Each member has its own lowest route, so the partner atoms can differ, as well as what the series changes. A route has a start and an end. Each is this route's own local minimum, with the reactants or the products side by side, and their lowest form can lie well under it. Against 10 measured activation energies of H₂'s reaction with dangling bonds and of the H's loss, with zero-point terms, HSE06 was 0.35 eV off on average (16% of their size). That missed our marks, but beat predicting no change between like cases. The others' mean misses were: HISS 0.36 eV (17%), r²SCAN 0.39 eV (18%). At the Si and Ge of a channel, its barriers counted from H₂ in the gas were on average 0.33 eV too low (21%), and its energies to free an H atom 0.48 eV too high (18%). Some of the measured barriers count from H₂ dissolved in the oxide, which could move that first error by 0.1 eV (6%) either way. Those are all in Si, SiGe, SiC or SiO₂, and no other material's, passivant's or step's energy was checked. For Al₂O₃ on Ga-terminated GaAs(001), the HSE06 barrier for holes from GaAs into amorphous Al₂O₃, as a mean over its interfaces, is 0.04 eV (1%) under the median of 3 laboratories' measurements, which span 0.7 eV. For Al₂O₃ on Ga-terminated GaAs(001), the HSE06 barrier for electrons from the valence edge of GaAs into amorphous Al₂O₃, as a mean over its interfaces, is 0.83 eV (24%) under the median of 2 laboratories' measurements. "}], "members": [{"member": "no added charge", "note": "It breaks Ga1–H258 and As9–Ga17. It forms As9–H258 and Ga17–H258.", "HSE06": 2.53, "HISS": 2.82, "r²SCAN": 2.5, "RPBE": 2.18}, {"member": "+1", "note": "It breaks Ga1–As9. It forms As9–H258.", "HSE06": 1.59, "HISS": 1.59, "r²SCAN": 1.76}], "agreement": {"margin": 0.05, "all methods": {"on_each_member's_sign": {"agree": 2, "disagree": 0}, "on_each_pair's_order": {"agree": 1, "disagree": 0}}, "HISS against HSE06": {"on_each_member's_sign": {"agree": 2, "disagree": 0}, "on_each_pair's_order": {"agree": 1, "disagree": 0}, "mean_difference": 0.145, "mean_absolute_difference_as_percent_of_the_mean_size": 7.0, "mean_absolute_difference_in_changes_between_members_as_percent_of_their_mean_size": 30.9}, "r²SCAN against HSE06": {"on_each_member's_sign": {"agree": 2, "disagree": 0}, "on_each_pair's_order": {"agree": 1, "disagree": 0}, "mean_difference": 0.07, "mean_absolute_difference_as_percent_of_the_mean_size": 4.9, "mean_absolute_difference_in_changes_between_members_as_percent_of_their_mean_size": 21.3}}}]}